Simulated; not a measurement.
{"formula": "Mg4Ir2AlSi", "space_group": "P-6m2", "property": "relaxed structure and formation energy", "method": {"name": "r²SCAN", "program": "dft", "known_error": "On alloys and other crystals with few anions or none in our tests, it missed measured formation enthalpies by 0.05 eV per atom and volumes by 1.5% on average. Its competing phases and elements may have used any of our builds. Put on one zero, their energies agreed within 0.13 meV per atom in nine of ten, but about one magnetic run in fifty ended in another state."}, "notes": ["A learned potential took the relaxation's first steps, and DFT finished it. No distortion of lower symmetry was looked for, except any that an order of spins or orbitals brings, so the crystal may be unstable against one.", "The values with spin–orbit coupling rest on a further run, with no atom moved. All the others leave it out.", "The hull is built from a list of measured and predicted phases of these elements, in the same method. Most of those were relaxed by a learned potential and then loosely by DFT, which in a few left the potential's cell as it was.", "In our tests the cohesive energies of 22 transition metals missed by 0.4 eV per atom on average, and a compound carries its elements' errors in proportion.", "The states at the Fermi level are averaged over about 0.1 eV.", "A label such as Mg1 counts that element's sites, in the structure's order.", "The formation energy is relative to hcp Mg, fcc Ir, fcc Al and diamond Si.", "Our list of phases has no other structure of this formula, so none was compared."], "structure": {"cell": {"a": 4.216, "c": 8.861}, "sites": [["Mg", "2g", 0, 0, 0.3323], ["Mg", "2h", "1/3", "2/3", 0.1689], ["Ir", "1a", 0, 0, 0], ["Ir", "1d", "1/3", "2/3", 0.5], ["Al", "1e", "2/3", "1/3", 0], ["Si", "1f", "2/3", "1/3", 0.5]], "relaxed_in": "r²SCAN", "before_relaxation": {"source": "a calculated one from the Open Quantum Materials Database", "space_group": "P-6m2", "cell": {"a": 4.251, "c": 8.855}, "sites": [["Mg", "2g", 0, 0, 0.3314], ["Mg", "2h", "1/3", "2/3", 0.1698], ["Ir", "1a", 0, 0, 0], ["Ir", "1d", "1/3", "2/3", 0.5], ["Al", "1e", "2/3", "1/3", 0], ["Si", "1f", "2/3", "1/3", 0.5]]}}, "values": {"formation_energy_eV_per_atom": -0.59, "energy_above_hull_meV_per_atom": 13, "cohesive_energy_eV_per_atom": 4.26, "band_gap_eV": 0.0, "states_at_fermi_level_per_eV_per_atom": 0.4, "unenhanced_sommerfeld_coefficient_mJ_per_K2_per_mol_of_atoms": 0.95, "density_g_per_cm3": 6.53, "volume_Å3_per_atom": 17.05, "magnetic_order": "none", "formation_energy_with_spin_orbit_eV_per_atom": -0.58, "band_gap_with_spin_orbit_eV": 0.0, "states_at_fermi_level_with_spin_orbit_per_eV_per_atom": 0.37, "dimensions_of_bonding": 3, "is_polar": false, "nearest_neighbours_Å": {"Ir–Al": 2.43, "Ir–Si": 2.43, "Mg–Mg": 2.83}, "neighbours": {"Mg1": "4 Mg (3 at 2.83 and 1 at 2.97 Å), 4 Ir (3 at 2.85 and 1 at 2.94 Å) and 3 Si at 2.85 Å", "Mg2": "4 Mg (3 at 2.83 and 1 at 2.99 Å), 4 Ir (3 at 2.86 and 1 at 2.93 Å) and 3 Al at 2.86 Å", "Ir1": "3 Al at 2.43 Å and 8 Mg (6 at 2.86 and 2 at 2.94 Å)", "Ir2": "3 Si at 2.43 Å and 8 Mg (6 at 2.85 and 2 at 2.93 Å)", "Al": "3 Ir at 2.43 Å and 6 Mg at 2.86 Å", "Si": "3 Ir at 2.43 Å and 6 Mg at 2.85 Å"}, "lowest_mixture_of_other_formulas": [{"formula": "Mg2IrAl", "space_group": "P6_3/mmc", "share_of_atoms": 0.5, "formation_energy_eV_per_atom": -0.562, "structure_is_from": "Alexandria"}, {"formula": "Mg2IrSi", "space_group": "P6_3/mmc", "share_of_atoms": 0.5, "formation_energy_eV_per_atom": -0.642, "structure_is_from": "OQMD"}], "energy_above_that_mixture_meV_per_atom": 13}, "notes_on_the_results": {"notes": ["No lower state came from starting with parallel or opposed spins."]}, "run_times": {"relaxation_and_ground_state": ["The learned potential PET-MAD, first guess at the structure, which DFT may not use (8 atoms): 13 s on 4 vCPUs (AMD EPYC).", "r²SCAN single point, 7 runs (8 atoms): from 10 s (81 k-points, spin-polarised) to 16 s (324 k-points, spin-polarised, light settings) on 4 vCPUs (AMD EPYC), summing to 91 s.", "r²SCAN single point, 3 runs (16 atoms, spin-polarised, light settings): from 10 s (162 k-points) to 16 s (200 k-points) on 16 vCPUs (AMD EPYC), summing to 41 s.", "r²SCAN relaxation (8 atoms, 405 k-points, 6 steps): 18 s on 4 vCPUs (AMD EPYC).", "r²SCAN relaxation (8 atoms, 864 k-points, 5 steps): 10 s on 16 vCPUs (AMD EPYC).", "r²SCAN single point with band energies (8 atoms, 500 k-points, bands at 158 k-points): 25 s on 4 vCPUs (AMD EPYC).", "r²SCAN single point with density of states (8 atoms, 196 k-points, 1,568-point k-mesh for the density of states): 16 s on 4 vCPUs (AMD EPYC).", "r²SCAN+SOC single point with density of states (8 atoms, 196 k-points, 1,568-point k-mesh for the density of states): 14 s on 16 vCPUs (AMD EPYC).", "Together these used 28 vCPU-minutes."]}}